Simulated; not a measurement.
{"formula": "Mg2NiTa2O8", "space_group": "C2/c", "property": "effective masses", "method": {"name": "r²SCAN+U without spin–orbit coupling or phonons, as the bare bands' conductivity masses, averaged over each edge's carriers at 300 K", "program": "The DFT code and BoltzTraP2 26.3.1"}, "notes": ["A carrier's mass is the harmonic mean over directions.", "The distance to the next band is the least at one k-point, among the states within 0.1 eV of the edge.", "A density-of-states mass is that of one band with both spins which would hold as many carriers.", "The moments are held in their order, which a real crystal may have lost at 300 K. Another order, even of nearly the same energy, can halve or double a heavy mass.", "These masses can depend strongly on the U, and with the same U two codes differed by a quarter in one of our tests. Real carriers in such a crystal may hop as small polarons, which are left out.", "Coordinates of k are in the reciprocal axes of the conventional cell.", "The remaining notes are on the crystal's structure and ground state.", "In our tests on oxides of divalent Mn or Ni, the gap in r²SCAN with a U was mostly too narrow, by up to 1.8 eV.", "r²SCAN+U can choose the wrong magnetic order, or give one to a crystal that really has none."], "caution": "Some of these results are doubtful; see the notes after them.", "structure": {"cell": {"a": 18.773, "b": 5.912, "c": 5.131, "beta": 89.84}, "sites": [["Mg", "8f", 0.228, 0.1425, 0.2459], ["Ni", "4e", 0, 0.1424, 0.25], ["Ta", "8f", 0.1144, 0.3335, 0.7451], ["O", "8f", 0.0582, 0.1216, 0.5859], ["O", "8f", 0.0694, 0.3875, 0.0832], ["O", "8f", 0.1858, 0.3974, 0.4563], ["O", "8f", 0.1906, 0.1453, 0.8827]], "relaxed_in": "r²SCAN+U (U = 2.4 eV on Ni)", "starting_structure": "a calculated one from the Materials Project"}, "values": {"electron_mass_mₑ": 4.6, "electron_masses_by_direction_mₑ": {"along c": 2.5, "along b": 4.6, "along a": 29}, "electron_density_of_states_mass_mₑ": 2.9, "effective_density_of_conduction_states_at_300_K_per_cm3": 1.2e+20, "conduction_bottom_at": "Γ", "distance_to_the_next_conduction_band_of_its_spin_eV": 0.05, "distance_to_the_conduction_bottom_of_the_other_spin_eV": 0.61, "hole_mass_mₑ": 3.5, "hole_masses_by_direction_mₑ": {"along c": 1.7, "along b": 5.4, "along a": 14}, "hole_density_of_states_mass_mₑ": 3.4, "effective_density_of_valence_states_at_300_K_per_cm3": 1.6e+20, "valence_top_at": "near k = (0.19, 0, −0.31)", "distance_to_the_next_valence_band_of_its_spin_eV": 0.07, "distance_to_the_valence_top_of_the_other_spin_eV": 0.38}, "ground_state": {"method": "r²SCAN+U", "program": "dft", "energy_above_hull_meV_per_atom": 28, "magnetic_order": "ferromagnetic", "kind_of_order_is_decided_in_this_method": false}, "notes_on_the_results": {"notes": ["The remaining notes are on the crystal's structure and ground state.", "The magnetic order is undecided, since the lowest states are too close to rank with confidence."], "on_the_method": {"known_error": "We have no test on magnets or on bands as narrow as its electrons' and holes', whose masses depend strongly on the functional and the U, and whose real carriers often hop as small polarons."}}, "run_times": {"this_property": ["r²SCAN+U single point with band energies, 6 runs (26 atoms, 128 k-points, spin-polarised): from 24 s (bands at 1 k-point) to 90 s (bands at 320 k-points) on 16 vCPUs (AMD EPYC), summing to 5.9 min.", "BoltzTraP2, band interpolation and Boltzmann transport (26 atoms, 10 bands, 460 irreducible k-points): 11 s on 4 vCPUs (Intel Xeon).", "Together these used 95 vCPU-minutes."]}}